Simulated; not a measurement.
{"formula": "Mn3Rh4Cu", "space_group": "Pmmm", "property": "Bader charges", "method": {"name": "r²SCAN, with Bader's analysis of the density", "program": "our DFT code", "known_error": "In our tests on over 100 crystals, our DFT code's and VASP's mean charges of an element differed by 0.01 e in the median, and by about 0.3 e at most, in perchlorates, where our DFT code's match a calculation with all the electrons."}, "notes": ["Sites are numbered by element in the order of the structure's list, and are given only where an element's atoms differ by 0.05 e or more.", "A Bader charge is not an oxidation state: in a salt it's usually smaller, and in an alloy it also counts how the atoms share the space.", "Our own script averages the atoms' charges, and gives any maximum of the density on a bond between two like atoms of a non-metal or metalloid to those atoms.", "Electrons between the atoms, as in an electride, count as an atom's unless the density has a maximum there.", "The remaining notes are on the crystal's structure and ground state.", "r²SCAN can give a metal moments that are too large, or that the real one lacks, and can choose the wrong order.", "r²SCAN's large moments on Mn made several metals' volumes over 5% too large in our tests."], "values": {"mean_charges_e": {"Mn": 0.83, "Rh": -0.66, "Cu": 0.15}, "charges_of_unlike_sites_e": {"Rh1": -0.78, "Rh2": -0.56, "Rh3": -0.66}, "mean_basin_volumes_Å3": {"Mn": 10.2, "Rh": 16.8, "Cu": 10.9}}, "structure": {"cell": {"a": 3.054, "b": 4.206, "c": 8.446}, "sites": [["Mn", "1a", 0, 0, 0], ["Mn", "2r", 0, 0.5, 0.2531], ["Rh", "1f", 0.5, 0.5, 0], ["Rh", "1h", 0.5, 0.5, 0.5], ["Rh", "2s", 0.5, 0, 0.2523], ["Cu", "1c", 0, 0, 0.5]], "relaxed_in": "r²SCAN", "starting_structure": "a calculated one from the Alexandria database"}, "ground_state": {"method": "r²SCAN", "program": "our DFT code", "energy_above_hull_meV_per_atom": 29, "magnetic_order": "antiferromagnetic"}, "run_times": {"this_property": ["Our DFT code, r²SCAN single point with Bader charges (16 atoms, 384 k-points, spin-polarised): 99 s on 16 vCPUs (Intel Xeon)."]}}